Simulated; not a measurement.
{"formula": "MgMoO4", "space_group": "C2/c", "property": "band gap", "method": {"name": "HSE06, without phonons or spin–orbit coupling, but for the values that name the coupling", "program": "our DFT code"}, "caution": "The crystal's structure or ground state is in some doubt; see the notes after the results.", "values": {"band_gap_eV": 4.42, "gap_type": "direct", "valence_top_at": "Γ", "conduction_bottom_at": "Γ", "least_direct_gap_eV": 4.42, "band_gap_with_spin_orbit_eV": 4.42}, "measured": ["Measured on MgMoO4 (C2/m): band gap 4.97 eV (single crystal, optical absorption edge).", "Measured on MgMoO4 (C2/m): optical gap 4.97 eV (the energy at which the edge's Urbach tails converge, from 100 to 500 K, by optical absorption, on a single crystal)."], "structure": {"cell": {"a": 6.279, "b": 12.014, "c": 4.828, "beta": 130.02}, "sites": [["Mg", "4e", 0, 0.0901, 0.25], ["Mo", "4e", 0, 0.5992, 0.25], ["O", "8f", 0.2171, 0.3175, 0.7317], ["O", "8f", 0.2441, 0.4587, 0.2203]], "relaxed_in": "r²SCAN+rVV10", "starting_structure": "a calculated one from the Alexandria database"}, "ground_state": {"method": "r²SCAN+rVV10", "program": "our DFT code", "energy_above_hull_meV_per_atom": 45, "band_gap_eV": 3.37, "magnetic_order": "none"}, "repeats": [{"of": "relaxation and ground state", "report": ["VASP relaxed MgMoO₄ again in r²SCAN+rVV10, from our DFT code's structure but with its own starting spins, with VASP's own PAW files and energies of the elements. Our DFT code's values are in brackets.", "It has space group C2/c, with a = 6.263 Å (6.279 Å), b = 12.024 Å (12.014 Å), c = 4.825 Å (4.828 Å), β = 129.95° (130.02°), and no atom shifted by more than 0.009 Å within the cell.", "Formation energy: −2.502 eV per atom (−2.485).", "Volume: 11.61 Å³ per atom (11.62).", "Gap in HSE06: 4.43 eV (4.42).", "Gap in r²SCAN+rVV10: 3.37 eV (3.37).", "For the gap, VASP ran HSE06 on a coarse k-mesh. Its gap is corrected by the change in our DFT code's from that mesh to the ground state's, which is under 0.01 eV."], "run_times": {"this_calculation": ["The learned potential PET-OMat, finite-difference Hessian to precondition DFT's relaxation, 2 runs (12 atoms): 8 to 9 s each on 4 vCPUs (Intel Xeon).", "Our DFT code, HSE06 single point with band energies (12 atoms, 20 k-points, bands at 1 k-point): 13 s on 16 vCPUs (AMD EPYC)."]}}, {"of": "a study of the band edges with spin–orbit coupling", "report": ["VASP calculated the crystal again in r²SCAN with spin–orbit coupling, self-consistently and with no atom moved. VASP's levels were taken at the k-points of our DFT code's edges. The bands without the coupling are our DFT code's.", "Band gap with the coupling: 3.36 eV, direct, at Γ.", "Without the coupling, neither edge is a threefold level that lies clear of the other bands, so no split-off energy is given.", "The crystal has an inversion, which with time reversal keeps every level twofold, so no band's spins are split."]}], "notes_on_the_results": {"notes": ["Spin–orbit coupling doesn't change the gap in r²SCAN on this structure, and so is taken not to change HSE06's.", "The remaining notes are on the crystal's structure and ground state.", "The crystal lies 45 meV per atom above another structure of this formula, one built by analogy with a form of ZnMoO₄, in space group P2/c.", "Another structure of this formula, a measured one (COD 2300504) in space group C2/m, lies 27 meV per atom below the crystal."], "on_the_method": {"known_error": "In our tests on 35 oxides of early transition metals to which it gave over 4 eV, HSE06's gap was always wider than the measured one, mostly an edge of absorption, by 1.0 eV on average."}}, "run_times": {"this_property": ["Our DFT code, HSE06 single point with band energies (12 atoms, 45 k-points, bands at 7 k-points): 19 s on 16 vCPUs (AMD EPYC).", "Our DFT code, r²SCAN single point, 2 runs (12 atoms): 9 s (60 k-points) and 15 s (252 k-points) on 4 vCPUs (AMD EPYC).", "Our DFT code, r²SCAN single point with band energies (12 atoms, 60 k-points, bands at 139 k-points): 10 s on 16 vCPUs (AMD EPYC).", "Our DFT code, r²SCAN single point with band energies (12 atoms, 60 k-points, bands at 20 k-points): 9 s on 4 vCPUs (AMD EPYC).", "Our DFT code, r²SCAN+SOC single point with band energies (12 atoms, 60 k-points, with a search for the band edges over many further k-points): 12 s on 16 vCPUs (AMD EPYC).", "Together these used 13 vCPU-minutes.", "Of these, the runs added for a study of the band edges with spin–orbit coupling (methods run: r²SCAN, r²SCAN+SOC) used 8.1 vCPU-minutes.", "A calculation may also rest on runs that weren't added for it."]}}